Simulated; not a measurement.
{"formula": "HfFeCo2B", "space_group": "P4/mmm", "property": "magnetic ground state among collinear orders", "method": {"name": "r²SCAN", "program": "dft", "known_error": "On metals of V to Ni other than oxides and halides in our tests, it told rightly whether a magnet has a net moment or is an antiferromagnet in 82 of 96, made strong magnets' net moments 14% too large on average, and gave moments to 13 of 22 that have no magnetic order. Its competing phases and elements may have used any of our builds. Put on one zero, their energies agreed within 0.13 meV per atom in nine of ten, but about one magnetic run in fifty ended in another state."}, "notes": ["The moments are spins alone, and a site's is that within a sphere whose radius is about 0.4 of its atom's shortest bond.", "The values with spin–orbit coupling rest on a further run, with no atom moved and the spins started along c. All the others leave it out.", "The polarisation is averaged over about 0.1 eV.", "Moments that are too large can reverse the polarisation's sign, as they do in iron.", "r²SCAN puts the magnetic metals Cr, Fe and Co too low in energy beside many of their compounds, so one that has been made can seem unstable, most of all where that element is among its competing phases.", "In our tests r²SCAN made most magnetic metals' net moments too large, a few by over half. A weak moment can be several times too large, and even a large one may not be real."], "caution": "Some of these results are doubtful; see the notes after them.", "structure": {"cell": {"a": 3.825, "c": 3.877}, "sites": [["Hf", "1a", 0, 0, 0], ["Fe", "1c", 0.5, 0.5, 0], ["Co", "2e", 0, 0.5, 0.5], ["B", "1d", 0.5, 0.5, 0.5]], "relaxed_in": "r²SCAN", "starting_structure": "a calculated one from the Alexandria database"}, "values": {"magnetic_order": "ferromagnetic", "kind_of_order_is_decided_in_this_method": false, "net_moment_μB_per_formula_unit": 1.39, "magnetisation_T": 0.29, "site_moments_μB": {"Hf": -0.19, "Fe": 1.09, "Co": 0.43, "B": -0.06}, "spin_polarisation_at_fermi_level_percent": 28, "with_spin_orbit": {"sizes_of_spin_moments_μB": {"Hf": 0.19, "Fe": 1.08, "Co": 0.44}, "net_spin_moment_μB_per_formula_unit": 1.41}, "without_it_on_the_same_k_points": {"sizes_of_spin_moments_μB": {"Hf": 0.19, "Fe": 1.08, "Co": 0.43}, "net_spin_moment_μB_per_formula_unit": 1.39}, "list_of_orders": [{"order": "parallel spins", "energy_meV_per_magnetic_atom": 0}, {"order": "spins opposed in none of the Co–Co pairs at 2.70 Å, half of the Co–Fe pairs at 2.72 Å and none of the Fe–Fe pairs at 3.83 Å (0.8 μB on Co)", "energy_meV_per_magnetic_atom": 14.4}, {"order": "spins opposed in half of the Co–Co pairs at 2.70 Å, half of the Co–Fe pairs at 2.72 Å and all of the Fe–Fe pairs at 3.83 Å (0.5 μB on Co)", "energy_meV_per_magnetic_atom": 24}, {"order": "Co opposed to Fe (spins opposed in none of the Co–Co pairs at 2.70 Å, all of the Co–Fe pairs at 2.72 Å and none of the Fe–Fe pairs at 3.83 Å) (1.0 μB on Co)", "energy_meV_per_magnetic_atom": 67}]}, "ground_state": {"method": "r²SCAN", "program": "dft", "energy_above_hull_meV_per_atom": 269}, "notes_on_the_results": {"notes": ["By their coarse meshes of k-points, the list's energies can be several meV off.", "The magnetic order is undecided, since the lowest states are too close to rank with confidence. One of them has opposed spins and no net moment, and the values are for another.", "No state is clearly lower than this one, of those found from 16 collinear starts. The list's distances and energies, per Fe, are from rougher runs with fewer k-points, on the structure relaxed from parallel spins. With the two compared states relaxed and with the full k-points, the best other state lies 0.7 meV per Fe lower. That is so slight that parallel spins are shown by convention. The list leaves out further states, from +27 up."]}}